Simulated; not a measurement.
{"formula": "RbErS2", "space_group": "R-3m", "property": "band gap under pressure", "method": {"name": "r²SCAN+rVV10, from cells of slightly less and more volume with the shape and atoms relaxed, at 0 K", "program": "our DFT code", "known_error": "In our tests of r²SCAN on nine mostly stiff crystals without moments, the gap's dE/d ln V was on average 1.0 eV from the measured one and its dE/dP 7 meV per GPa, though a soft crystal's error per GPa can be many times that; none of those tests used our PAW files with 4f in the core."}, "notes": ["With 4f held in the core, the band edges are those of the other electrons, and the real crystal may have a 4f level between them.", "The remaining notes are on the crystal's structure and ground state.", "Er is calculated as trivalent, with its 4f electrons held in the core, so their moment and levels are left out. Its PAW file is pslibrary's, regenerated with an added f projector that was set by agreement with VASP.", "The gap in r²SCAN+rVV10 is usually too narrow, but the 4f levels that are left out, above all Pr's and Tb's, can really lie inside a wide gap, and make the real one narrower still."], "caution": "Some of these results are doubtful; see the notes after them.", "values": {"gap_slope_with_pressure_meV_per_GPa": -46.1, "gap_slope_with_log_volume_eV": 2.34, "least_direct_gap_slope_with_log_volume_eV": null, "hydrostatic_bulk_modulus_GPa": 50.7}, "structure": {"cell": {"a": 3.998, "c": 22.811}, "sites": [["Rb", "3a", 0, 0, 0], ["Er", "3b", 0, 0, 0.5], ["S", "6c", 0, 0, 0.2307]], "relaxed_in": "r²SCAN+rVV10", "starting_structure": "a measured one from the Crystallography Open Database"}, "ground_state": {"method": "r²SCAN+rVV10", "program": "our DFT code", "energy_above_hull_meV_per_atom": 0, "band_gap_eV": 2.63, "magnetic_order_without_4f_moments": "none"}, "repeats": [{"of": "a calculation under pressure", "report": ["Where the record gives no value, any figure that this repeat has for it isn't a value either.", "This is VASP's calculation of the response to pressure, in r²SCAN+rVV10, after the crystal was relaxed again.", "Under pressure: with 2% less and more volume (steps of 0.02 in ln V), and the shape and atoms relaxed, the pressure changes by +1.06 and −0.96 GPa, which is a bulk modulus of 50.6 GPa.", "The r²SCAN+rVV10 gap changes by −47 meV when squeezed and by +45 meV when stretched, so dE/d ln V is 2.31 eV and dE/dP is −45.6 meV per GPa.", "The least direct gap changes by −48 meV when squeezed and by +31 meV when stretched. Those make no single slope. The squeezed side alone gives a dE/d ln V of 2.40 eV and the stretched side 1.54, and neither counts as a result.", "To allow for noise, this repeat takes a kink 1.5 times as large as a first run would. It may leave a strained cell's shape less fully relaxed, and doesn't refine its search for the band edges.", "The f projector that our DFT code uses for Er was set by agreement with VASP, so the two codes aren't wholly independent here."], "run_times": {"this_calculation": ["The learned potential PET-OMat, finite-difference Hessian to precondition DFT's relaxation, 4 runs (4 atoms): 8 to 9 s each on 4 vCPUs (AMD EPYC), summing to 33 s."]}}], "notes_on_the_results": {"notes": ["With 2% less and more volume (steps of 0.02 in ln V), and the shape and atoms relaxed, the pressure changes by +1.06 and −0.97 GPa, which is a bulk modulus of 50.7 GPa. Each 1% of volume changes a by 0.33% and c by 0.35%.", "The r²SCAN+rVV10 gap changes by −48 meV when squeezed and by +46 meV when stretched, so dE/d ln V is 2.34 eV and dE/dP is −46.1 meV per GPa.", "The least direct gap changes by −50 meV when squeezed and by +34 meV when stretched. Those make no single slope. The squeezed side alone gives a dE/d ln V of 2.50 eV and the stretched side 1.69, and neither counts as a result."]}, "run_times": {"this_property": ["Our DFT code, r²SCAN+rVV10 relaxation in a fixed cell, 5 runs (4 atoms, 400 k-points): from 8 s (1 step) to 14 s (3 steps) on 4 vCPUs (AMD EPYC), summing to 54 s.", "Our DFT code, r²SCAN+rVV10 single point with band energies, 3 runs (4 atoms, 100 k-points): from 6 s (bands at 46 k-points) to 8 s (bands at 39 k-points) on 4 vCPUs (AMD EPYC), summing to 22 s.", "Together these used 5.1 vCPU-minutes."]}}